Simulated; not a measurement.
{"formula": "Sr3Rh2Ga4", "space_group": "C2/m", "property": "orbital make-up of the electronic states", "method": {"name": "r²SCAN, with Löwdin's projections of the states", "program": "our DFT code", "known_error": "In our tests on 61 crystals, our DFT code and VASP agreed within 0.05 eV on a centre and 1 point on a share nine times in ten, but another choice of orbitals often changes a share by 10 to 60% of itself, and typically moves a centre by 0.1 eV, or by 0.3 for an early metal's d and 0.7 for a metal's p."}, "notes": ["Our DFT code projects the states on free atoms' orbitals, made orthogonal by Löwdin's method, and our own script averages over energy, so counts and shares are approximate.", "A shell's centre is the mean energy of the middle 80% of its filled states, over all its element's atoms, and its marks are the means around their 10% and 90% points. Its count includes its share of the bonds, so a formally empty shell has one too.", "Energies are from the Fermi level, and states are counted down to −12 eV, or −17 for Ga 4s and Ga 4p. A shell may have gaps between its marks, so its centre is a mean and needn't be a level. Weight in a distant band can pull a mark far out, and the centre too.", "Densities of states are of both spins, and are converged to about 5%, except beside narrow peaks and in dips. Those at the Fermi level are averaged over about 0.1 eV, so beside a steep edge they take in its tail.", "The rest of the states lies in shells that aren't named, such as most elements' outer s, or in no orbital, as between the atoms. Most metals' empty p shells aren't projected on, so their neighbours' counts and shares take in part of that weight.", "The empty d shell of Sr is projected on for the shares, and not for the counts.", "The d shell of Sr is wide enough to take in part of the neighbours' states, so its weight at the Fermi level can be too high."], "values": {"filled_shells": {"Rh 4d": {"electrons_per_atom": 8.5, "centre_eV": -2.26, "lower_mark_eV": -3.7, "upper_mark_eV": -1.0}, "Ga 4s": {"electrons_per_atom": 1.4, "centre_eV": -6.14, "lower_mark_eV": -7.6, "upper_mark_eV": -2.6}, "Ga 4p": {"electrons_per_atom": 2.4, "centre_eV": -1.92, "lower_mark_eV": -4.6, "upper_mark_eV": -0.3}}, "states_at_the_fermi_level_per_eV_per_atom": 0.56, "mean_states_per_eV_per_atom_in_ranges_from_the_fermi_level": {"−1.5 to 0 eV": 0.6, "−0.3 to 0 eV": 0.67, "0 to 0.3 eV": 0.46, "0 to 1.5 eV": 0.5}, "shares_at_the_fermi_level_percent": {"Ga 4p": 46, "Sr 4d": 24, "Rh 4d": 20, "Ga 4s": 4, "the rest": 7}, "states_at_the_fermi_level_per_eV_per_atom_of_its_element": {"Sr 4d": 0.4, "Rh 4d": 0.49, "Ga 4s": 0.046, "Ga 4p": 0.58}}, "structure": {"cell": {"a": 11.565, "b": 4.439, "c": 8.596, "beta": 104.76}, "sites": [["Sr", "2a", 0, 0, 0], ["Sr", "4i", 0.389, 0, 0.3103], ["Rh", "4i", 0.3038, 0, 0.6428], ["Ga", "4i", 0.1236, 0, 0.4054], ["Ga", "4i", 0.2752, 0, 0.9233]], "relaxed_in": "r²SCAN", "starting_structure": "a calculated one from the Alexandria database"}, "ground_state": {"method": "r²SCAN", "program": "our DFT code", "energy_above_hull_meV_per_atom": 70, "magnetic_order": "none"}, "notes_on_the_results": {"notes": ["Within 1.5 eV of the Fermi level the density of states, per eV and atom and averaged over about 0.1 eV, is highest (0.82) at −0.30 eV. Within 1.5 eV of the Fermi level it is lowest (0.42) at +1.00 eV."]}, "run_times": {"this_property": ["Our DFT code, r²SCAN single point with density of states, 2 runs (9 atoms, 405 k-points, 2,048-point k-mesh for the density of states): 53 to 54 s each on 16 vCPUs (AMD EPYC).", "Of these, the runs added for the analysis of the shells (methods run: r²SCAN) used 14 vCPU-minutes.", "Of these, the runs added for the analysis of the Fermi level (methods run: r²SCAN) used 14 vCPU-minutes.", "A calculation may also rest on runs that weren't added for it."]}}